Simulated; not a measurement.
{"formula": "Cs2PuS3", "space_group": "P2_1/m", "property": "relaxed structure and formation energy", "method": {"name": "r²SCAN+rVV10", "program": "dft", "known_error": "On compounds of Pa to Cm in our tests, with or without rVV10, it missed over 50 measured formation enthalpies by 0.07 to 0.08 eV per atom and 147 volumes by 2.2% on average."}, "notes": ["A learned potential took the relaxation's first steps, and DFT finished it. No distortion of lower symmetry was looked for, except any that an order of spins or orbitals brings, so the crystal may be unstable against one.", "The values with spin–orbit coupling rest on a further run, with no atom moved and the spins started along c. All the others leave it out. With Pa to Cm we haven't tested the coupling's effect on the formation energy against measurement, and it can differ much between functionals and between programs.", "The hull is built from a list of measured and predicted phases of these elements, in the same method. Most of those were relaxed by a learned potential and then loosely by DFT, which in a few left the potential's cell as it was.", "In our tests the cohesive energies of Th to Cm missed by up to 1 eV per atom.", "The density takes Pu's mass number as 244.", "A label such as Cs1 counts that element's sites, in the structure's order.", "The formation energy is relative to bcc Cs, distorted δ-Pu (not its usual form, antiferromagnetic in r²SCAN+rVV10, unlike the real metal) and orthorhombic S₈.", "Our list of phases has no other structure of this formula, so none was compared.", "A partly filled 5f shell has several states in r²SCAN, and a calculation can end in one that is up to 0.1 eV per atom above the lowest, with another gap and another ranking of the magnetic orders.", "The moments on plutonium are the spins alone, without the orbital moment, which opposes the spin and is usually as large or larger. The real moments on plutonium, and their order, may be quite different, or they may vanish.", "Plutonium has no stable isotope, so this crystal is radioactive.", "With spin–orbit coupling a gap in r²SCAN+rVV10 is usually too narrow, so it needn't be nearer the real one than the gap without.", "r²SCAN+rVV10 can choose the wrong magnetic order, or give one to a crystal that really has none."], "caution": "Some of these results are doubtful; see the notes after them.", "values": {"formation_energy_eV_per_atom": -1.694, "energy_above_hull_meV_per_atom": 0, "cohesive_energy_eV_per_atom": 4.11, "band_gap_eV": 0.65, "gap_is_direct": false, "least_direct_gap_eV": 0.73, "density_g_per_cm3": 5.22, "volume_Å3_per_atom": 32.11, "magnetic_order": "ferromagnetic", "kind_of_order_is_decided_in_this_method": false, "net_moment_μB_per_formula_unit": 4.0, "formation_energy_with_spin_orbit_eV_per_atom": -1.708, "band_gap_with_spin_orbit_eV": 0.52, "dimensions_of_bonding": 3, "is_polar": false, "nearest_neighbours_Å": {"Pu–S": 2.56, "Cs–S": 3.37}, "neighbours": {"Cs1": "6 S at 3.37 to 3.55 Å", "Cs2": "6 S at 3.42 to 3.69 Å", "Pu": "6 S (1 at 2.56, 2 at 2.72 and 3 at 2.79 Å) [PuS₆ octahedron, angles 81 to 101°]", "S1": "1 Pu at 2.56 Å and 5 Cs (2 at 3.37, 2 at 3.42 and 1 at 3.69 Å)", "S2": "2 Pu at 2.72 Å (101° apart) and 4 Cs (1 at 3.42, 1 at 3.45 and 2 at 3.62 Å)", "S3": "3 Pu at 2.79 Å and 3 Cs (1 at 3.52 and 2 at 3.55 Å)"}, "shortest_distances_of_other_pairs_Å": {"Cs–Cs": 3.96}, "lowest_mixture_of_other_formulas": [{"formula": "CsPuS2", "space_group": "P6_3/mmc", "share_of_atoms": 0.667, "formation_energy_eV_per_atom": -1.956, "structure_is_from": "Alexandria"}, {"formula": "Cs2S2", "space_group": "Pbam", "share_of_atoms": 0.333, "formation_energy_eV_per_atom": -1.16, "structure_is_by_analogy": true}], "energy_above_that_mixture_meV_per_atom": -3}, "structure": {"cell": {"a": 8.403, "b": 4.193, "c": 10.988, "beta": 95.6}, "sites": [["Cs", "2e", 0.0776, 0.25, 0.147], ["Cs", "2e", 0.7563, 0.25, 0.5239], ["Pu", "2e", 0.4174, 0.25, 0.8389], ["S", "2e", 0.1507, 0.25, 0.7048], ["S", "2e", 0.4624, 0.25, 0.2814], ["S", "2e", 0.6776, 0.25, 0.0172]], "relaxed_in": "r²SCAN+rVV10", "before_relaxation": {"source": "a guess, made by putting other elements into another crystal's structure, and relaxing or resizing it with learned potentials", "space_group": "P2_1/m", "cell": {"a": 8.454, "b": 4.227, "c": 11.218, "beta": 95}, "sites": [["Cs", "2e", 0.0757, 0.25, 0.1464], ["Cs", "2e", 0.7537, 0.25, 0.5197], ["Pu", "2e", 0.4185, 0.25, 0.8394], ["S", "2e", 0.1548, 0.25, 0.7065], ["S", "2e", 0.4591, 0.25, 0.2792], ["S", "2e", 0.6721, 0.25, 0.0179]]}}, "notes_on_the_results": {"notes": ["Through its 6 S, Pu shares edges with 4 Pu. That count leaves out Cs.", "The Cs₂S₂ in the mixture lies 13 meV per atom below a measured form, which is in space group Immm (COD 1529661).", "The relaxed crystal is itself among the listed phases, one built by analogy with a form of Tl₂PuS₃.", "The magnetic order is undecided, since the lowest states are too close to rank with confidence.", "The band gap is indirect, from Γ to the zone-boundary point k = (0.5, 0.5, −0.5). Both edges of the gap belong to the majority spin. The least direct gap within one spin lies at Γ. r²SCAN puts the filled 5f levels of plutonium too high and the empty ones too low, so the real gap may be much wider than r²SCAN's. Here k is in the reciprocal axes of the conventional cell.", "Spin–orbit coupling changes the gap by at most a third, and on average narrows the direct gaps by under a third of the least one, so the bands are taken not to be inverted by it."]}, "run_times": {"relaxation_and_ground_state": ["The learned potential PET-OMat, first guess at the structure, which DFT may not use (12 atoms): 8 s on 4 vCPUs (AMD EPYC).", "r²SCAN+rVV10 single point (12 atoms, 24 k-points, spin-polarised): 2.6 min on 4 vCPUs (Intel Xeon).", "r²SCAN+rVV10 single point, 18 runs (spin-polarised): from 18 s (24 atoms, 30 k-points, light settings) to 1.8 min (12 atoms, 120 k-points) on 16 vCPUs, summing to 17 min.", "r²SCAN+rVV10 relaxation (12 atoms, 48 k-points, spin-polarised, 7 steps): 2.3 min on 16 vCPUs (AMD EPYC).", "r²SCAN+rVV10 single point with band energies, 3 runs (12 atoms, spin-polarised): from 66 s (30 k-points, bands at 18 k-points) to 2.7 min (120 k-points, bands at 126 k-points) on 16 vCPUs (Intel Xeon), summing to 5.6 min.", "r²SCAN+rVV10+SOC single point with band energies, 2 runs (12 atoms, 30 k-points): 7.9 min (bands at 18 k-points) and 20 min (with a search for the band edges over many further k-points) on 16 vCPUs (Intel Xeon).", "Together these used 14 vCPU-hours."]}}